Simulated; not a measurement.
{"formula": "Na3Sr2MoO6", "space_group": "C2/m", "property": "refractive index and optical absorption", "method": {"name": "r²SCAN+U by independent particles, moved to HSE06's gap, without excitons, local fields, phonons or spin–orbit coupling", "program": "dft", "known_error": "We have no test on magnets, and in our tests on 54 other crystals with direct gaps over 1.2 eV, it missed the refractive index measured below the gap by 3% on average."}, "notes": ["In a magnet one shift for all transitions is crude, and those within an ion's own shell, which colour many such crystals, are missing.", "The onsets share the error of HSE06's gap. In our one test on a magnet of a 4d or 5d metal HSE06's gap was about 2 eV wider than the measured one, and in 44 magnetic insulators of 3d metals it missed by 0.7 eV on average.", "The remaining notes are on the crystal's structure and ground state.", "The gap in r²SCAN+U may be too narrow, but a U on Mo or W can also open a gap in a crystal that is really a metal.", "r²SCAN+U can choose the wrong magnetic order, or give one to a crystal that really has none.", "A U can give moments to a compound with one d electron that really has none, as it does the metal SrVO₃, and VO₂, whose ions really pair."], "caution": "Some of these results are doubtful; see the notes after them.", "structure": {"cell": {"a": 5.944, "b": 10.437, "c": 5.806, "beta": 109.41}, "sites": [["Na", "2a", 0, 0, 0], ["Na", "4g", 0, 0.3564, 0], ["Sr", "4h", 0, 0.168, 0.5], ["Mo", "2d", 0, 0.5, 0.5], ["O", "4i", 0.2815, 0, 0.7075], ["O", "8j", 0.2051, 0.3656, 0.7149]], "relaxed_in": "r²SCAN+U (U = 2.7 eV on Mo)", "starting_structure": "a calculated one from the Alexandria database"}, "values": {"refractive_index_at_long_wavelengths": 1.95, "electronic_permittivity": 3.81, "refractive_index_at_589_nm": 2.01, "refractive_index_at_589_nm_by_polarisation": {"at 14° from c": 1.98, "at 49° from b": 2.0, "at 43° from b": 2.05}, "birefringence_at_long_wavelengths": 0.085, "birefringence_at_589_nm": 0.07, "abbe_number": null, "onset_of_direct_absorption_at_1_per_μm_eV": 3.28, "onset_above_band_gap_eV": 1.52, "onset_of_direct_absorption_at_10_per_μm_eV": 3.88, "direct_absorption_at_589_nm_per_μm": 0.0076, "efficiency_of_an_ideal_solar_cell_0.5_μm_thick_by_direct_absorption_percent": 5.3}, "ground_state": {"method": "r²SCAN+U", "program": "dft", "energy_above_hull_meV_per_atom": 43, "magnetic_order": "antiferromagnetic"}, "notes_on_the_results": {"notes": ["Every transition is moved up by 0.40 eV, which makes the least direct gap 1.82 eV, as in HSE06. The band gap in HSE06 is 1.76 eV, and without phonons nothing is absorbed between the two.", "The transition across r²SCAN+U's least direct gap is forbidden or nearly so: its Kane energy 2|p|²/m is under 0.01 eV. The first transition at that point whose mean Kane energy is 1 eV or more lies 2.99 eV higher.", "Direct absorption that is under 1 per μm, but can still matter in a thick piece, begins at the least direct gap of 1.82 eV.", "Some polarisation reaches 1 per μm at 1.87 eV, and each has done so by 3.32 eV. But they don't all reach it at once until 3.76 eV.", "Up to 9 eV, the mean ε₂, smoothed by 0.1 eV, has 6 peaks, of which the lowest in energy and the most prominent are 0.22 at 3.3 eV, 4.0 at 4.6 eV, 2.9 at 5.4 eV and 3.5 at 8.6 eV.", "Light of 589 nm lies above the direct gap, so the index there is the real part of a complex one, which we haven't tested and which can change fast with the wavelength. The mean index rises by 0.0306 from 656 to 486 nm, for an Abbe number of 33.0, which doesn't count, since the crystal absorbs at or near those wavelengths.", "Sunlight (AM1.5G) offers 20.9 mA/cm² above the band gap of 1.76 eV, of which a film 500 nm thick on a mirror, with no reflection at its front, absorbs 4.1 by direct transitions. With only the radiative loss of a perfect absorber with that gap, a film's efficiency would be 5.3%.", "HSE06 can hold up moments and open a false gap in a compound of a 4d or 5d metal that is really a metal, as many ruthenates and molybdates are."]}, "run_times": {"this_property": ["HSE06 single point with band energies, 2 runs (24 atoms, 18 k-points, bands at 6 k-points, spin-polarised): 49 s to 2.6 min each on 16 vCPUs (Intel Xeon).", "PBEsol+U single point, 2 runs (24 atoms, 12 k-points, spin-polarised): 9 to 18 s each on 4 vCPUs (Intel Xeon).", "PBEsol+U search for the lowest filling of the orbitals (24 atoms, 12 k-points, spin-polarised, light settings): 1.8 min on 4 vCPUs (Intel Xeon).", "r²SCAN+U single point with independent-particle optics (24 atoms, 144 k-points, 200 bands, k·p interpolation between the k-points, spin-polarised): 3.3 min on 16 vCPUs (Intel Xeon).", "r²SCAN+U single point with independent-particle optics (24 atoms, 144 k-points, 1 k-point for the optics, 61 empty bands, spin-polarised): 3.6 min on 16 vCPUs (Intel Xeon).", "Together these used 2.9 vCPU-hours."]}}